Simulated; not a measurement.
{"formula": "BeH2", "space_group": "Ibam", "property": "the elastic constants, and the bulk, shear and Young's moduli", "method": {"name": "small strains, starting from the crystal as relaxed in vdW-DF-cx", "program": "VASP 6.6.1", "run_in": "vdW-DF-cx", "as_run": ["VASP strained the relaxed crystal, in vdW-DF-cx."], "by_quantity": ["bulk modulus: vdW-DF-cx, Hill's mean"], "in_general": "The cell is strained slightly along each independent direction, its atoms are relaxed, and the elastic constants are read from the stresses, in the ground state's own method and magnetic order. The moduli are Hill's means for a dense polycrystal at 0 K. They say how a perfect crystal gives at first, and nothing of when it yields or breaks. Our DFT code, VASP or ABINIT gives the forces and stresses, and our own scripts fit the constants to them. Outside our DFT code they also relax the atoms, and they correct VASP's stress for its cutoff."}, "notes": ["VASP strained the relaxed crystal, in vdW-DF-cx."], "structure": {"cell": {"a": 4.055, "b": 8.902, "c": 7.63}, "sites": [["Be", "4a", 0, 0, 0.25], ["Be", "8j", 0.1209, 0.1682, 0], ["H", "8j", 0.2345, 0.8165, 0], ["H", "16k", 0.2346, 0.0892, 0.1531]], "relaxed_in": "vdW-DF-cx", "starting_structure": "a measured one from the Crystallography Open Database"}, "values": {"bulk_modulus_in_GPa": 26, "shear_modulus_in_GPa": 26, "Young's_modulus_in_GPa": 59}, "notes_on_the_results": {"notes": ["Elastic constants in GPa (atoms relaxed under strains of about 1%, x along a and y in the plane of a and b): C₁₁ = 52.1, C₁₂ = 1.5, C₁₃ = 2.4, C₂₂ = 71.5, C₂₃ = 11.8, C₃₃ = 90.6, C₄₄ = 31.1, C₅₅ = 15.3, C₆₆ = 24.8.", "A polycrystal, by Hill's mean: bulk modulus 26.3 GPa, shear modulus 26.2 GPa, Young's modulus 58.9 GPa, Poisson's ratio 0.13."]}, "run_times": {"this_calculation": ["The learned potential PET-OMat, finite-difference Hessian to precondition DFT's relaxation, 7 runs (18 atoms): 8 to 10 s each on 4 vCPUs, summing to 63 s.", "VASP, vdW-DF-cx relaxation in a fixed cell for the elastic constants, 7 runs (18 atoms, 144 k-points): from 40 s (2 steps) to 3.0 min (3 steps) on 32 vCPUs, summing to 10 min.", "Together these used 5.4 vCPU-hours."]}}